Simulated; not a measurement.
{"film": "amorphous InGaZnO₄ of low density (5.24 g/cm³)", "defect": "one H in an oxygen vacancy", "method": "Plane-wave PAW DFT in VASP 6.6.1, with the potentials In_d, Ga_d_GW, Zn, O and H, at 450 eV, in a periodic amorphous cell of about 72 metal atoms, made self-consistent at the one k-point (¼, ¼, ¼). Each run begins with a rough one in PBEsol, which in a charged cell gives a BRMIX warning, as it starts from neutral atoms. Every run is a single point at a structure that r²SCAN relaxed in our DFT code, in a cell that a learned potential had quenched. A defect's structure is a minimum from a search about one site. It needn't be the lowest there, nor its charge the stable one. The cell has one defect for about 100 O, and a uniform background cancels any charge. Its O are matched to the perfect film's by the least movement, which also names any vacant site, and a distance from the defect is from the nearest of that site and its H. r²SCAN and LAK are meta-GGAs, and HSE06 is a screened hybrid. A shift is a core electron's binding energy, as XPS sees it, less its element's mean in the perfect cell. An initial-state shift has no hole, and is that of the depth of r²SCAN's 1s level, for the metals too. A shift with the hole comes from the cost in total energy of taking an electron from one atom's O 1s, In 3d, Ga 2p or Zn 2p shell and out of the cell, while the valence electrons relax, without spin, and the atoms and the other core electrons are held. That cost less the 1s level's depth is set against its mean over eight O, or two atoms of that metal, drawn at random from the perfect cell, and the difference is added to the initial-state shift. A defect's cell is aligned with the perfect one on the levels of the half of the atoms that lie furthest from the defect. The atoms described are any hydroxyl's O, the nearest metal to any H on metal and, where electrons are trapped, the nearby metal or pair of metals whose spheres gain most s electrons in r²SCAN. Beside an H, those must also match the metals that hold the electrons in our DFT code. If that leaves no O or no metal, the most changed one is added, which is that within 4 Å whose 1s level the defect moves most, up or down. In, Ga and Zn count as bonded to O within 2.65, 2.35 and 2.5 Å, and to H within 2.45, 2.2 and 2.25, and H to O within 1.3.", "film's_making": "The film is modelled by 8 cubic, periodic and stoichiometric cells of 168 atoms, with no surface and no hydrogen of their own. A learned potential cooled each from a melt, at 10 K/ps from 1,900 to 700 K, in a swollen box that it then released, which left it less dense, with wider voids. r²SCAN relaxed the cells to zero pressure, though a cube keeps a shear stress of about 1 GPa, and aged them: it put a vacancy (neutral, and +2) or a proton at each O, or a hydride beside each metal atom, relaxed, undid that and relaxed again, and kept any form that was over 0.04 eV lower with no O–O or metal–metal bond. A wider search can still find lower ones. A sputtered or ALD film isn't made so, and its structure may differ.", "known_errors": "An initial-state shift can have the wrong sign beside a defect: in our first 450 or so defects, r²SCAN's hole added 0.4 to 1.0 eV at a hydroxyl, and took 0.3 to 1.0 eV from a metal with trapped electrons, 0.2 ± 0.1 from a hydride's metal and 0.1 ± 0.2 from an O beside a vacancy. Beside a charged defect that was alone, with no free carriers, the shifts would be roughly 0.2 eV higher for each positive charge and lower for each negative one, which can be 100% of them, and that isn't added. The few drawn atoms leave the zero of the shifts with a hole unsure by about 0.04 eV, or 8% of a shift of 0.5 eV. In five defects' cells, a cutoff of 600 eV or four k-points moved r²SCAN's shifts by at most 0.01 eV, or 2% of their mean size. Between gases, such shifts were within about 5% of those of PySCF with all electrons, though each metal had only two or three gases. No larger cell was tried, and no second code has repeated a film.", "lab_check": "Against hydroxyls' measured O 1s shifts in eight crystalline hydroxides and oxyhydroxides, r²SCAN's were 14% (0.16 eV) off on average, mostly too small, which passes our bar of 25%. LAK's and HSE06's were 12% off. In amorphous InGaZnO₄, ZnGa₂O₄ and ZnAl₂O₄, seven separations of O 1s from a metal's line, less the same in that metal's own oxide, were 92% (0.23 eV) off in r²SCAN, which misses that bar, though the sources themselves scatter by 0.1 to 0.3 eV. The shifts of metal–metal bonds in GaSe and InSe had the right sign and were 33% too small, but are too few for a test. No shift at a vacancy or a hydride was checked.", "series": "XPS shifts: single H atoms in oxygen vacancies in amorphous InGaZnO₄ of low density (5.24 g/cm³)", "cell": {"name": "cell 5, site 98", "atoms_with_no_defect": "In24 Ga24 Zn24 O96", "side_Å": 13.19, "film's_density_g/cm³": 5.24}, "charge": "−1", "hydrogen_is": "H on metal", "metals_about_the_vacant_site_in_the_perfect_film": "InGaZn", "atoms_within_4_Å_of_the_defect_or_described_below,_by_their_numbers_in_this_cell,_xyz_in_Å": "the vacant site: 0.46 -0.21 -0.29; H 167: 0.00 0.00 0.00; Ga 32: -1.03 -0.39 -1.23; Zn 48: 0.18 0.09 1.75; O 154: 1.67 -1.40 -1.35; In 0: 1.72 0.57 -2.07; O 128: -2.11 1.09 -1.10; O 121: -1.19 -2.20 -0.98; O 88: 0.91 2.29 -1.17; O 145: -0.27 -0.32 -2.91; Zn 57: -1.27 -2.19 0.99; O 97: -1.42 1.10 2.08; O 98: 0.21 -1.83 2.20; O 134: 1.62 1.27 2.10; Zn 71: 1.50 2.67 0.77; In 21: -1.26 2.95 -0.75; In 20: 0.41 -2.70 -2.61; Ga 24: 2.93 -2.54 -0.78; O 164: -2.96 -1.15 1.32; O 95: -0.35 3.61 0.98; Ga 30: 1.91 -2.69 2.15; O 158: 3.73 1.05 -1.75; Ga 31: -3.15 0.51 2.11; O 141: 2.28 -3.53 0.60; In 11: 2.90 -2.27 -4.30", "about_this_form": ["A wider search in r²SCAN has since found a lower form at this site and charge.", "In r²SCAN this form's highest filled level lies over the conduction edge or within 0.3 eV of it, so in a larger cell the band may take its electrons.", "Its H is bonded as at charge +1, and metals nearby trap the two further electrons. Except in Ga-rich films with no In, such forms nearly always lie over their site's form at +1 in HSE06, even with the Fermi level at the conduction edge."], "atoms": [{"line": "O 1s of atom 154", "is": "the most changed O within 4 Å", "neighbours_(and_how_many_O_each_metal_has)": "Ga at 1.79 Å (4 O), In at 2.10 Å (5 O), In at 2.21 Å (5 O)", "from_the_defect_Å": 2.0, "in_the_perfect_film": "Ga at 1.85 Å (4 O), In at 2.09 Å (5 O), In at 2.15 Å (6 O)", "moved_from_there_Å": 1.37, "initial-state_shift_in_r²SCAN_eV": -0.14, "of_which_the_change_from_the_perfect_film_eV": -0.81, "shift_with_the_hole_eV": {"r²SCAN": -0.36, "LAK": -0.36, "HSE06": -0.37}}, {"line": "Ga 2p of atom 32", "is": "the nearest metal to an H on metal", "neighbours": "O at 1.84, 1.84 and 1.84 Å; H at 1.65 Å; nearest metal Zn at 2.87 Å", "from_the_defect_Å": 1.65, "in_the_perfect_film": "O at 1.81, 1.85, 1.85 and 1.86 Å; nearest metal Zn at 2.89 Å", "moved_from_there_Å": 0.1, "initial-state_shift_in_r²SCAN_eV": 0.41, "of_which_the_change_from_the_perfect_film_eV": 0.31, "shift_with_the_hole_eV": {"r²SCAN": 0.14, "LAK": 0.15, "HSE06": 0.12}}, {"line": "In 3d of atom 11", "is": "a metal with a share of the trapped electrons", "neighbours": "O at 2.16, 2.25, 2.30 and 2.39 Å; nearest metal In at 3.04 Å", "from_the_defect_Å": 5.12, "in_the_perfect_film": "O at 2.08, 2.15, 2.19, 2.21, 2.22 and 2.54 Å; nearest metal Ga at 3.11 Å", "moved_from_there_Å": 0.28, "s_electrons_gained_in_r²SCAN": 0.18, "initial-state_shift_in_r²SCAN_eV": -0.02, "of_which_the_change_from_the_perfect_film_eV": -0.16, "shift_with_the_hole_eV": {"r²SCAN": -0.81, "LAK": -0.8, "HSE06": -0.92}}, {"line": "In 3d of atom 20", "is": "a metal with a share of the trapped electrons", "neighbours": "O at 2.15, 2.16, 2.21, 2.34 and 2.50 Å; nearest metal In at 3.04 Å", "from_the_defect_Å": 3.4, "in_the_perfect_film": "O at 2.07, 2.09, 2.12, 2.15 and 2.36 Å; nearest metal Ga at 2.90 Å", "moved_from_there_Å": 0.39, "s_electrons_gained_in_r²SCAN": 0.07, "initial-state_shift_in_r²SCAN_eV": 0.17, "of_which_the_change_from_the_perfect_film_eV": -0.03, "shift_with_the_hole_eV": {"r²SCAN": -0.51, "LAK": -0.53, "HSE06": -0.59}}], "other_atoms_within_4_Å": {"columns": "the atom (and its neighbours), its distance from the defect in Å, its initial-state shift in r²SCAN, and the change in that from the perfect film, in eV", "rows": ["Zn 48 (3 O and 1 H, was 4 O) 1.76 0.48 0.79", "In 0 (5 O) 2.31 -0.21 -0.07", "O 128 (InGa2) 2.62 0.52 -0.14", "O 121 (In2GaZn) 2.67 -0.03 -0.13", "O 88 (In2Zn2) 2.68 0.12 0.32", "O 145 (In3Ga) 2.72 -0.09 -0.10", "Zn 57 (4 O) 2.72 0.42 0.16", "O 97 (InGaZn) 2.75 -0.27 0.14", "O 98 (GaZn3) 2.87 0.81 0.41", "O 134 (Zn3) 2.94 -0.28 0.15", "Zn 71 (4 O) 3.16 -0.05 0.11", "In 21 (5 O) 3.29 0.09 0.12", "Ga 24 (4 O) 3.42 -0.15 0.01", "O 164 (InGaZn) 3.44 0.02 0.12", "O 95 (In3Zn) 3.76 -0.06 0.14", "Ga 30 (4 O) 3.77 -0.08 0.21", "O 158 (InGaZn) 3.79 -0.78 -0.08", "Ga 31 (4 O) 3.83 -0.06 0.10", "O 141 (Ga3, was Ga2) 3.89 -0.54 0.18"]}, "initial-state_shifts_in_r²SCAN_of_the_cell's_95_O": {"mean_change_from_the_perfect_film_of_the_12_within_4_Å_eV": 0.02, "greatest_eV": {"here": 0.94, "at_the_same_sites_in_the_perfect_film": 1.01}, "number_over_+0.8_eV": {"here": 2, "at_the_same_sites_in_the_perfect_film": 1}}, "rough_addition_to_the_shifts_beside_the_defect_if_it_were_alone,_with_no_background_or_free_carriers,_as_a_point_charge_in_the_film's_calculated_static_permittivity_eV": -0.26, "mean_seconds_for_one_hole_on_16_vCPUs,_with_the_last_two_starting_from_r²SCAN's_orbitals": {"the start in PBEsol": 232, "r²SCAN": 356, "LAK": 493, "HSE06": 2512}, "run_times": ["r²SCAN ground state, with core levels and field gradients, in VASP, 2 runs (168 atoms): 764 to 774 s each on 16 vCPUs (AMD EPYC, Intel Xeon).", "single points with a core hole in r²SCAN, then LAK, then HSE06, in VASP, 4 runs (168 atoms): 2,905 to 4,309 s each on 16 vCPUs (AMD EPYC).", "LAK ground state, with core levels and field gradients, in VASP (168 atoms): 829 s on 16 vCPUs (AMD EPYC).", "HSE06 ground state, with core levels and field gradients, in VASP (168 atoms): 3,776 s on 16 vCPUs (Intel Xeon)."]}